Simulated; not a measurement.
{"material": "amorphous In₆₁Zn₃₀Sn₉ oxide", "nominal_atomic_percent": {"In": 25.47, "O": 58.25, "Sn": 3.76, "Zn": 12.53}, "how_its_cells_were_made": "The learned potential PET-MAD-S 1.6 cooled 6 melts of about 102 atoms (starting temperature 3100 to 3400 K) at 69 to 640 K/ps, with its pressure corrected to DFT's, to 45% of their starting temperature, and then to 300 K in a few ps. VASP, in r²SCAN+rVV10 without spin, then relaxed each glass's atoms and volume at 0 K. Springs kept the hot anions from pairing. So fast a quench leaves more disorder than a real glass has, and the composition may really crystallise or unmix.", "cell": "Number 2 of 6. One cell's values scatter about the glass's.", "atoms_in_the_cell": {"In": 26, "O": 59, "Sn": 4, "Zn": 12}, "structure": {"method": "A learned potential's quench, last relaxed in r²SCAN+rVV10 by our DFT code.", "cubic_cell_side_angstrom": 10.913, "positions_angstrom": {"In": [[8.27, 9.44, 3.05], [10.91, 9.58, 5.63], [6.88, 1.58, 4.66], [2.95, 5.12, 7.93], [6.69, 10.83, 8.55], [1.72, 5.28, 4.53], [4.15, 1.51, 10.71], [3.52, 10.71, 5.63], [10.63, 3.34, 9.49], [1.8, 9.86, 8.45], [5.79, 7.59, 8.03], [10.73, 5.77, 7.24], [1.14, 8.65, 2.86], [1.06, 3.68, 1.45], [9.06, 8.49, 7.96], [3.63, 2.12, 2.81], [7.73, 4.19, 7.08], [3.74, 8.58, 10.65], [9.28, 0.4, 10.11], [9.61, 3.88, 4.4], [6.19, 6.17, 4.48], [1.44, 2.21, 6.36], [3.63, 5.87, 2.25], [3.31, 7.74, 5.44], [8.52, 6.02, 9.89], [9.57, 6.0, 1.98]], "O": [[9.13, 10.47, 1.42], [10.52, 4.9, 0.32], [2.13, 7.84, 9.58], [8.45, 2.57, 5.7], [8.61, 9.22, 9.84], [3.34, 9.11, 7.16], [4.62, 9.41, 4.38], [2.58, 1.41, 4.48], [10.29, 2.02, 0.15], [7.12, 9.27, 7.27], [0.67, 10.74, 2.44], [0.55, 3.94, 5.65], [2.3, 7.05, 3.43], [0.27, 10.22, 10.34], [4.59, 5.94, 8.89], [5.71, 5.45, 2.55], [1.89, 9.34, 4.84], [1.09, 4.96, 8.87], [4.63, 7.47, 1.24], [5.35, 2.77, 3.73], [6.33, 4.52, 5.64], [7.59, 10.55, 4.65], [10.17, 7.68, 6.39], [10.3, 6.99, 9.21], [10.69, 5.73, 3.69], [10.85, 0.8, 5.45], [2.75, 0.9, 7.31], [5.2, 3.18, 0.65], [2.27, 1.93, 0.98], [7.12, 0.41, 10.6], [10.77, 9.92, 7.68], [9.16, 4.44, 8.59], [5.35, 1.09, 6.14], [4.58, 0.59, 1.71], [2.72, 9.35, 1.51], [5.38, 7.46, 6.02], [3.64, 3.26, 9.25], [0.16, 2.09, 7.98], [5.56, 8.86, 9.68], [1.91, 6.29, 6.48], [3.35, 3.53, 6.55], [9.11, 5.32, 5.92], [2.27, 5.36, 0.62], [0.17, 7.53, 1.15], [6.48, 9.5, 1.9], [2.55, 4.0, 2.94], [6.12, 3.37, 8.23], [7.6, 1.86, 2.57], [10.12, 8.71, 3.82], [8.45, 0.96, 8.28], [2.93, 10.66, 10.13], [4.97, 0.86, 8.96], [3.94, 5.69, 4.6], [6.81, 5.26, 10.76], [10.71, 2.69, 2.9], [7.59, 7.66, 4.14], [7.66, 6.71, 8.14], [8.3, 4.62, 2.88], [8.29, 7.23, 0.87]], "Sn": [[5.36, 4.29, 9.87], [4.45, 2.17, 7.6], [1.59, 10.91, 0.72], [0.95, 6.45, 10.45]], "Zn": [[9.91, 8.87, 0.39], [4.57, 9.49, 2.45], [0.74, 1.18, 3.75], [6.56, 0.64, 1.52], [6.63, 3.68, 2.26], [9.59, 1.33, 6.85], [7.02, 9.27, 0.06], [6.42, 6.7, 1.22], [9.33, 6.98, 4.78], [6.42, 9.15, 5.37], [4.6, 3.92, 5.09], [9.42, 1.52, 1.92]]}}, "density": {"method": "The volume that VASP's r²SCAN+rVV10 gave after the learned potential's quench.", "known_error": "It was 4% from the measured density (root mean square) in 45 oxide glasses and dense films.", "g_per_cm3": 6.63}, "thermal_conductivity": {"method": "Calculated by the harmonic theory of Allen and Feldman, in r²SCAN+rVV10 without spin, by our plane-wave PAW DFT code. That relaxed the cell's atoms again at its volume, to 0.003 eV/Å, and found its force constants by perturbation theory, at 500 eV and Γ. They were interpolated to 4×4×4 wavevectors, with the long-ranged forces of the Born charges. A mode's diffusivity sums its couplings to the others by the heat flux, and we gave that sum's delta function a Gaussian's standard deviation of 0.95 meV, which is four spacings of the lower half of the modes. The modes have Bose–Einstein statistics, and the structure is frozen at every temperature. Anharmonicity, the long free paths of sound waves, any electrons' heat and a film's interfaces are left out.", "known_error": "It usually reads low, and it failed its check on films. For about 55 bulk oxide glasses at room temperature, it gave a median 0.8 of the measured value, and 0.65 to 1.1 for eight in ten. About a quarter of those were measured as diffusivities, which we multiplied by our own heat capacities. For 19 oxide and nitride films the median was 0.8 too, but that range was 0.5 to 1.6, and it predicted the changes between one laboratory's films no better than assuming none. In–Zn and In–Ga–Zn oxides read 0.45 to 0.75, and no oxide of Hf or Zr could be checked. Other temperatures are nearly unchecked, and the cold values can be much lower still, as Si₃N₄'s was at 100 K.", "at_300_k_w_per_m_k": 0.795, "along_x_y_and_z_at_300_k_w_per_m_k": [0.826, 0.764, 0.796], "by_temperature_w_per_m_k": {"100 K": 0.457, "150 K": 0.596, "200 K": 0.69, "250 K": 0.753, "300 K": 0.795, "400 K": 0.846, "500 K": 0.873, "600 K": 0.888}}, "dielectric_response": {"method": "Perturbation theory in r²SCAN+rVV10 by our DFT code, on a shifted 2×2×2 mesh, with the ions' part from the harmonic modes at Γ. One soft mode can dominate that part in a cell.", "known_error": "These weren't themselves checked against measurements. In 356 oxide cells both constants were a median 2% above those of a method in VASP, whose static constant erred by about 25% against measured oxides. That one was 1.6 to 1.8 times too high for five of nine films with much La or Zr, and only 0.4 to 0.6 of the four highest measured constants, those of Nb₂O₅, SrTa₂O₆, LaLuO₃ and a bismuth borate.", "electronic_dielectric_constant": 4.57, "static_dielectric_constant": 15.9, "mean_born_charges_e": {"In": 3.27, "O": -2.14, "Sn": 3.82, "Zn": 2.17}}, "notes_on_the_results": {"remarks": ["2 of the 6 melts showed Bragg peaks at first, and ended amorphous only when cooled again, faster."]}, "run_times": ["r²SCAN+rVV10 relaxation, perturbation theory with a field and Allen–Feldman sums in our DFT code (101 atoms): 660 s on 16 vCPUs (AMD EPYC)."]}